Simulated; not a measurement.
{"formula": "AuCdSb", "space_group": "F-43m", "property": "Bader charges", "method": {"name": "r²SCAN, with Bader's analysis of the density", "program": "our DFT code", "known_error": "In our tests on over 100 crystals, our DFT code's and VASP's mean charges of an element differed by 0.01 e in the median, and by about 0.3 e at most, in perchlorates, where our DFT code's match a calculation with all the electrons."}, "notes": ["A Bader charge is not an oxidation state: in a salt it's usually smaller, and in an alloy it also counts how the atoms share the space.", "Our own script averages the atoms' charges, and gives any maximum of the density on a bond between two like atoms of a non-metal or metalloid to those atoms.", "Electrons between the atoms, as in an electride, count as an atom's unless the density has a maximum there.", "The values leave out spin–orbit coupling."], "values": {"mean_charges_e": {"Au": -0.74, "Cd": 0.58, "Sb": 0.16}, "mean_basin_volumes_Å3": {"Au": 24.2, "Cd": 19.9, "Sb": 27.9}}, "structure": {"cell": {"a": 6.605}, "sites": [["Au", "4a", 0, 0, 0], ["Cd", "4c", 0.25, 0.25, 0.25], ["Sb", "4d", 0.75, 0.75, 0.75]], "relaxed_in": "r²SCAN", "starting_structure": "a calculated one from the Materials Project"}, "ground_state": {"method": "r²SCAN", "program": "our DFT code", "energy_above_hull_meV_per_atom": 8, "magnetic_order": "none"}, "run_times": {"this_property": ["Our DFT code, r²SCAN single point with Bader charges (3 atoms, 14×14×14 k-mesh): 13 s on 4 vCPUs (AMD EPYC)."]}}